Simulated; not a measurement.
{"material": "amorphous Ti₆₀Zr₂₈Mg₁₂ oxide", "nominal_atomic_percent": {"Mg": 4.17, "O": 65.28, "Ti": 20.83, "Zr": 9.72}, "how_its_cells_were_made": "The learned potential PET-MAD-S 1.6 cooled 6 melts of about 101 atoms (starting temperature 3300 to 4000 K) at 73 to 89 K/ps, with its pressure corrected to DFT's, to 45% of their starting temperature, and then to 300 K in a few ps. VASP, in r²SCAN+rVV10 without spin, then relaxed each glass's atoms and volume at 0 K. Springs kept the hot anions from pairing. So fast a quench leaves more disorder than a real glass has, and the composition may really crystallise or unmix.", "cell": "Number 4 of 6. One cell's values scatter about the glass's.", "atoms_in_the_cell": {"Mg": 5, "O": 65, "Ti": 21, "Zr": 9}, "structure": {"method": "A learned potential's quench, last relaxed in r²SCAN+rVV10 by our DFT code.", "cubic_cell_side_angstrom": 10.467, "positions_angstrom": {"Mg": [[4.26, 3.21, 0.4], [8.89, 2.15, 9.17], [7.48, 7.96, 10.04], [1.18, 4.38, 9.24], [2.44, 6.07, 6.59]], "O": [[6.54, 6.09, 3.18], [1.84, 7.57, 3.51], [0.95, 2.84, 5.61], [3.02, 4.68, 8.34], [8.95, 0.38, 8.05], [1.81, 9.73, 4.57], [4.61, 1.88, 9.3], [8.27, 2.86, 3.0], [7.98, 7.97, 4.47], [4.22, 9.88, 5.46], [6.29, 5.46, 5.55], [8.0, 6.32, 8.99], [9.48, 8.49, 9.61], [5.99, 1.35, 4.4], [9.21, 5.44, 3.84], [0.65, 0.58, 2.27], [5.74, 2.97, 6.44], [5.76, 4.64, 10.47], [5.72, 2.08, 1.59], [1.28, 0.6, 7.68], [6.07, 0.6, 7.33], [1.14, 5.25, 4.94], [3.55, 4.6, 5.68], [3.24, 1.79, 4.5], [8.6, 5.75, 0.92], [0.96, 8.29, 1.15], [6.02, 9.06, 2.61], [3.84, 7.31, 5.35], [9.95, 8.8, 3.44], [2.24, 2.53, 9.74], [7.65, 3.66, 8.56], [10.11, 0.51, 5.17], [0.65, 3.17, 2.87], [8.09, 0.4, 2.66], [0.39, 6.04, 2.09], [5.47, 5.01, 7.89], [10.27, 1.01, 10.19], [8.35, 8.24, 1.34], [8.88, 8.51, 7.0], [4.93, 10.06, 0.31], [1.07, 8.46, 8.24], [2.96, 5.17, 3.08], [8.72, 5.44, 6.58], [4.16, 7.27, 2.68], [10.26, 3.26, 8.1], [3.2, 5.09, 0.4], [5.7, 7.36, 0.16], [3.25, 7.66, 0.1], [6.21, 8.27, 6.76], [6.8, 9.37, 8.97], [3.85, 9.79, 8.16], [7.35, 1.11, 10.23], [0.71, 5.5, 7.41], [4.94, 3.73, 3.58], [3.58, 7.27, 7.98], [8.26, 3.29, 0.56], [7.82, 10.21, 5.43], [3.41, 1.9, 6.98], [3.19, 9.56, 2.43], [0.11, 7.56, 5.67], [0.32, 6.25, 9.81], [0.3, 3.73, 0.47], [2.12, 10.31, 9.96], [3.12, 2.47, 1.97], [8.44, 3.05, 5.93]], "Ti": [[7.67, 6.17, 4.53], [4.16, 3.82, 7.21], [9.96, 7.21, 0.63], [1.13, 9.43, 2.64], [4.84, 8.54, 1.31], [7.49, 9.71, 7.3], [5.04, 1.24, 5.99], [10.19, 4.04, 6.56], [5.83, 0.44, 9.47], [3.36, 8.77, 4.08], [2.87, 1.14, 8.78], [7.51, 4.83, 10.06], [7.81, 9.01, 2.82], [7.09, 4.29, 6.92], [4.65, 2.09, 3.14], [2.61, 8.71, 9.13], [9.5, 9.12, 5.26], [7.49, 1.82, 1.5], [10.38, 10.16, 8.97], [0.33, 6.59, 4.12], [4.52, 8.5, 6.79]], "Zr": [[8.34, 1.55, 4.6], [9.81, 6.92, 7.96], [1.65, 0.96, 5.76], [2.38, 6.52, 1.66], [1.24, 2.07, 1.04], [9.51, 4.28, 2.02], [4.75, 5.73, 4.06], [4.42, 5.99, 9.54], [2.2, 3.6, 4.01]]}}, "density": {"method": "The volume that VASP's r²SCAN+rVV10 gave after the learned potential's quench.", "known_error": "It was 4% from the measured density (root mean square) in 45 oxide glasses and dense films.", "g_per_cm3": 4.33}, "thermal_conductivity": {"method": "Calculated by the harmonic theory of Allen and Feldman, in r²SCAN+rVV10 without spin, by our plane-wave PAW DFT code. That relaxed the cell's atoms again at its volume, to 0.003 eV/Å, and found its force constants by perturbation theory, at 500 eV and Γ. They were interpolated to 4×4×4 wavevectors, with the long-ranged forces of the Born charges. A mode's diffusivity sums its couplings to the others by the heat flux, and we gave that sum's delta function a Gaussian's standard deviation of 1.2 meV, which is four spacings of the lower half of the modes. The modes have Bose–Einstein statistics, and the structure is frozen at every temperature. Anharmonicity, the long free paths of sound waves, any electrons' heat and a film's interfaces are left out.", "known_error": "It usually reads low, and it failed its check on films. For about 55 bulk oxide glasses at room temperature, it gave a median 0.8 of the measured value, and 0.65 to 1.1 for eight in ten. About a quarter of those were measured as diffusivities, which we multiplied by our own heat capacities. For 19 oxide and nitride films the median was 0.8 too, but that range was 0.5 to 1.6, and it predicted the changes between one laboratory's films no better than assuming none. In–Zn and In–Ga–Zn oxides read 0.45 to 0.75, and no oxide of Hf or Zr could be checked. Other temperatures are nearly unchecked, and the cold values can be much lower still, as Si₃N₄'s was at 100 K.", "at_300_k_w_per_m_k": 1.16, "along_x_y_and_z_at_300_k_w_per_m_k": [1.21, 1.09, 1.18], "by_temperature_w_per_m_k": {"100 K": 0.526, "150 K": 0.771, "200 K": 0.947, "250 K": 1.07, "300 K": 1.16, "400 K": 1.27, "500 K": 1.33, "600 K": 1.37}}, "dielectric_response": {"method": "Perturbation theory in r²SCAN+rVV10 by our DFT code, on a shifted 2×2×2 mesh, with the ions' part from the harmonic modes at Γ. One soft mode can dominate that part in a cell.", "known_error": "These weren't themselves checked against measurements. In 356 oxide cells both constants were a median 2% above those of a method in VASP, whose static constant erred by about 25% against measured oxides. That one was 1.6 to 1.8 times too high for five of nine films with much La or Zr, and only 0.4 to 0.6 of the four highest measured constants, those of Nb₂O₅, SrTa₂O₆, LaLuO₃ and a bismuth borate.", "electronic_dielectric_constant": 4.97, "static_dielectric_constant": 24.2, "mean_born_charges_e": {"Mg": 2.35, "O": -2.52, "Ti": 4.89, "Zr": 5.47}}, "run_times": ["r²SCAN+rVV10 relaxation, perturbation theory with a field and Allen–Feldman sums in our DFT code (100 atoms): 500 s on 16 vCPUs (AMD EPYC)."]}